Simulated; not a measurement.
{"formula": "Y2Fe3Co", "space_group": "R-3m", "property": "magnetic ground state among collinear orders", "method": {"name": "r²SCAN", "program": "dft", "known_error": "On metals of V to Ni other than oxides and halides in our tests, it told rightly whether a magnet has a net moment or is an antiferromagnet in 82 of 96, made strong magnets' net moments 14% too large on average, and gave moments to 13 of 22 that have no magnetic order. Its competing phases and elements may have used any of our builds. Put on one zero, their energies agreed within 0.13 meV per atom in nine of ten, but about one magnetic run in fifty ended in another state."}, "notes": ["The moments are spins alone, and a site's is that within a sphere whose radius is about 0.4 of its atom's shortest bond.", "Moments that are too large can reverse the polarisation's sign, as they do in iron.", "r²SCAN puts the magnetic metals Cr, Fe and Co too low in energy beside many of their compounds, so one that has been made can seem unstable, most of all where that element is among its competing phases.", "In our tests r²SCAN made most magnetic metals' net moments too large, a few by over half. A weak moment can be several times too large, and even a large one may not be real."], "caution": "Some of these results are doubtful; see the notes after them.", "values": {"magnetic_order": "ferrimagnetic", "kind_of_order_is_decided_in_this_method": true, "net_moment_μB_per_formula_unit": 6.86, "magnetisation_T": 0.81, "site_moments_μB": {"Y": -0.51, "Fe": 2.68, "Co": 1.63}, "spin_polarisation_at_fermi_level_percent": -16, "list_of_orders": [{"order": "parallel spins on Fe and Co with Y opposed", "energy_meV_per_magnetic_atom": 0}, {"order": "spins opposed in 1/6 of the Co–Fe pairs at 2.58 Å and 1/3 of the Fe–Fe pairs at 4.47 Å", "energy_meV_per_magnetic_atom": 167}, {"order": "spins opposed in half of the Co–Fe pairs at 2.58 Å and all of the Fe–Fe pairs at 4.47 Å (1.1 μB on Co)", "energy_meV_per_magnetic_atom": 196}]}, "structure": {"cell": {"a": 5.202, "c": 12.623}, "sites": [["Y", "6c", 0, 0, 0.3745], ["Fe", "9d", 0.5, 0, 0.5], ["Co", "3a", 0, 0, 0]], "relaxed_in": "r²SCAN", "starting_structure": "a calculated one from the Alexandria database"}, "ground_state": {"method": "r²SCAN", "program": "dft", "energy_above_hull_meV_per_atom": 41}, "notes_on_the_results": {"notes": ["By their coarse meshes of k-points, the list's energies can be several meV off.", "The polarisation is averaged over about 0.1 eV, and is negative since it favours the minority spin.", "This is the lowest state found from 12 collinear starts. The list's distances and energies, per Fe or Co atom, are from rougher runs with fewer k-points, on the structure relaxed from parallel spins. With the two compared states relaxed and with the full k-points, the best other state whose large spins aren't parallel lies 149 meV per Fe or Co atom higher. The list leaves out further states, from +268 up."]}}